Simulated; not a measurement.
{"formula": "FeNi2Rh", "space_group": "P4/mmm", "property": "relaxed structure and formation energy", "method": {"name": "r²SCAN", "program": "dft", "known_error": "On magnetic metals in our tests, it missed measured formation enthalpies by 0.08 eV per atom and volumes by 2% on average. Its competing phases and elements may have used any of our builds. Put on one zero, their energies agreed within 0.13 meV per atom in nine of ten, but about one magnetic run in fifty ended in another state."}, "notes": ["A learned potential took the relaxation's first steps, and DFT finished it. No distortion of lower symmetry was looked for, except any that an order of spins or orbitals brings, so the crystal may be unstable against one.", "The hull is built from a list of measured and predicted phases of these elements, in the same method. Most of those were relaxed by a learned potential and then loosely by DFT, which in a few left the potential's cell as it was.", "In our tests the cohesive energies of 22 transition metals missed by 0.4 eV per atom on average, and a compound carries its elements' errors in proportion.", "The states at the Fermi level are averaged over about 0.1 eV.", "The formation energy is relative to ferromagnetic bcc Fe, ferromagnetic fcc Ni and fcc Rh.", "Our list of phases has no other structure of this formula, so none was compared.", "r²SCAN puts the magnetic metals Cr, Fe and Co too low in energy beside many of their compounds, so one that has been made can seem unstable, most of all where that element is among its competing phases. In our tests, the formation energies of CoSb, Co₂P, Zr₂Co, HfCo₂, FeGe, FeSi and Cr₃Si lay about 0.1 to 0.2 eV per atom above measured ones, but those of Pt's alloys with Cr or Fe (CrPt₃, FePt, FePt₃ and Fe₃Pt) lay about as far below.", "The calculation leaves out spin–orbit coupling, which is strong on Rh, and can change or remove the moments, and with them the order and any gap.", "r²SCAN can give a metal moments that are too large, or that the real one lacks, and can choose the wrong order."], "structure": {"cell": {"a": 3.595, "c": 3.676}, "sites": [["Fe", "1a", 0, 0, 0], ["Ni", "2e", 0, 0.5, 0.5], ["Rh", "1c", 0.5, 0.5, 0]], "relaxed_in": "r²SCAN", "before_relaxation": {"source": "a calculated one from the Alexandria database", "space_group": "P4/mmm", "cell": {"a": 3.625, "c": 3.703}, "sites": [["Fe", "1a", 0, 0, 0], ["Ni", "2e", 0, 0.5, 0.5], ["Rh", "1c", 0.5, 0.5, 0]]}}, "values": {"formation_energy_eV_per_atom": -0.135, "energy_above_hull_meV_per_atom": 0, "cohesive_energy_eV_per_atom": 4.99, "band_gap_eV": 0.0, "states_at_fermi_level_per_eV_per_atom": 0.42, "unenhanced_sommerfeld_coefficient_mJ_per_K2_per_mol_of_atoms": 1.0, "density_g_per_cm3": 9.65, "volume_Å3_per_atom": 11.88, "magnetic_order": "ferromagnetic", "kind_of_order_is_decided_in_this_method": true, "net_moment_μB_per_formula_unit": 5.5, "dimensions_of_bonding": 3, "is_polar": false, "nearest_neighbours_Å": {"Fe–Rh": 2.54, "Ni–Ni": 2.54}, "neighbours": {"Fe": "4 Rh at 2.54 Å and 8 Ni at 2.57 Å [cuboctahedron]", "Ni": "4 Ni at 2.54 Å, 4 Fe at 2.57 Å and 4 Rh at 2.57 Å [cuboctahedron]", "Rh": "4 Fe at 2.54 Å and 8 Ni at 2.57 Å [cuboctahedron]"}, "shortest_distances_of_other_pairs_Å": {"Fe–Fe": 3.6, "Rh–Rh": 3.6}, "lowest_mixture_of_other_formulas": [{"formula": "Fe2Ni5Rh", "space_group": "Pbam", "share_of_atoms": 0.8, "formation_energy_eV_per_atom": -0.136, "structure_is_from": "Alexandria"}, {"formula": "FeRh7", "space_group": "Fm-3m", "share_of_atoms": 0.133, "formation_energy_eV_per_atom": -0.065, "structure_is_from": "Alexandria"}, {"formula": "FeRh", "space_group": "Pm-3m", "share_of_atoms": 0.067, "formation_energy_eV_per_atom": -0.235, "structure_is_from": "the Materials Project"}], "energy_above_that_mixture_meV_per_atom": -2}, "notes_on_the_results": {"notes": ["The relaxed crystal is itself among the listed phases, one from Alexandria."]}, "run_times": {"relaxation_and_ground_state": ["The learned potential PET-OMat, first guess at the structure, which DFT may not use (4 atoms): 7 s on 4 vCPUs (Intel Xeon).", "r²SCAN single point, 12 runs: from 8 s (4 atoms, 640 k-points, light settings) to 52 s (16 atoms, 196 k-points, spin-polarised, light settings) on 4 vCPUs (Intel Xeon), summing to 3.7 min.", "r²SCAN single point (8 atoms, 900 k-points, spin-polarised): 7 s on 16 vCPUs (AMD EPYC).", "r²SCAN relaxation (4 atoms, 768 k-points, spin-polarised, 4 steps): 19 s on 4 vCPUs (Intel Xeon).", "r²SCAN relaxation, 2 runs (spin-polarised, 5 steps): 7 s (8 atoms, 384 k-points) and 15 s (4 atoms, 4,356 k-points) on 16 vCPUs (AMD EPYC).", "r²SCAN single point (8 atoms, 320 k-points, spin-polarised, light settings): 38 s on 4 vCPUs (Intel Xeon).", "r²SCAN single point with band energies (4 atoms, 4,356 k-points, bands at 382 k-points, spin-polarised): 9 s on 16 vCPUs (AMD EPYC).", "Together these used 29 vCPU-minutes."]}}